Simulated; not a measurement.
{"formula": "HgCd3S4", "space_group": "Pmn2_1", "property": "phonon spectrum", "method": {"name": "harmonic phonons by finite displacements in r²SCAN+rVV10", "program": "The DFT code for the forces and phonopy 4.13 for the dynamical matrices, with our own scripts for the force constants, their interpolation and the sums", "known_error": "In our tests of r²SCAN on insulators without moments, the highest optical frequency at Γ, without any longitudinal shift, was typically 1.3% from the measured one (91 crystals) and the entropy at 298 K 1.2% (62), with nine in ten within about 6 and 4%, but one soft polar mode was 30% too low. Those tests had phonopy's usual interpolation, and not this one, which hasn't been tested against measurement. It's least sure for the softest sound waves, which it can make too stiff or too soft, and so for the displacements, above all in layers, chains or molecules."}, "notes": ["The force constants are from frozen waves at 8 distinct wavevectors, on a superlattice that is at least 13 Å across.", "The LO–TO splitting is from Born charges and ε∞ found by perturbation theory with r²SCAN.", "The optical frequencies at Γ are without the shift of the longitudinal modes.", "The sums over the modes are given whether or not the crystal survives to each temperature, and leave out anharmonicity and thermal expansion.", "An instability between the calculated wavevectors could be missed, as could a weak one to a uniform strain.", "The Debye temperature is that of a Debye spectrum with the same mean frequency, and can lie far from the usual one, which rests on the sound waves.", "Wavevectors q are in the reciprocal axes of the conventional cell.", "The values leave out spin–orbit coupling.", "The remaining notes are on the crystal's structure and ground state.", "Without spin–orbit coupling, a narrow gap in r²SCAN+rVV10 of a compound of Sb, Te, Hg or Tl can be too wide as well as too narrow."], "structure": {"cell": {"a": 8.297, "b": 7.186, "c": 6.758}, "sites": [["Hg", "2a", 0, 0.1666, 0], ["Cd", "2a", 0, 0.8337, 0.4994], ["Cd", "4b", 0.2501, 0.3333, 0.4993], ["S", "2a", 0, 0.1667, 0.3787], ["S", "2a", 0, 0.8311, 0.8747], ["S", "4b", 0.2483, 0.6657, 0.3747]], "relaxed_in": "r²SCAN+rVV10", "starting_structure": "a calculated one from the Alexandria database"}, "values": {"has_imaginary_modes": false, "highest_frequency_cm-1": 301, "optical_frequencies_at_gamma_cm-1": [27, 30, 37, 37, 38, 46, 48, 49, 55, 57, 58, 63, 65, 68, 107, 112, 119, 124, 127, 127, 130, 217, 221, 222, 232, 237, 242, 255, 260, 260, 264, 265, 272, 273, 275, 276, 278, 279, 285, 288, 290, 293, 299, 299, 299], "highest_longitudinal_frequency_at_gamma_cm-1": 300, "frequencies_at_zone_boundary_cm-1": {"q = (0, 1/2, 0)": [25, 25, 27, 30, 33, 35, 36, 40, 42, 45, 50, 54, 58, 60, 65, 68, 79, 88, 113, 121, 124, 124, 129, 132, 227, 229, 232, 232, 240, 250, 254, 260, 261, 264, 266, 272, 273, 275, 276, 279, 286, 290, 290, 290, 295, 295, 300, 301], "q = (0, 0, 1/2)": [26, 26, 26, 26, 30, 30, 38, 38, 40, 40, 45, 45, 56, 56, 62, 62, 92, 92, 123, 123, 128, 128, 132, 132, 228, 228, 231, 231, 247, 247, 260, 260, 264, 264, 265, 265, 276, 276, 278, 278, 287, 287, 292, 292, 293, 293, 294, 294], "q = (1/2, 0, 0)": [28, 28, 29, 29, 40, 40, 46, 46, 50, 50, 61, 61, 62, 62, 66, 66, 74, 74, 117, 117, 121, 121, 126, 126, 227, 227, 233, 233, 254, 254, 261, 261, 267, 267, 271, 271, 274, 274, 278, 278, 284, 284, 290, 290, 296, 296, 300, 300], "q = (1/2, 0, 1/2)": [28, 28, 31, 31, 37, 37, 42, 42, 46, 46, 52, 52, 61, 61, 64, 64, 98, 98, 108, 108, 128, 128, 131, 131, 237, 237, 243, 243, 247, 247, 259, 259, 262, 262, 263, 263, 279, 279, 280, 280, 289, 289, 289, 289, 291, 291, 293, 293], "q = (0, 1/2, 1/2)": [29, 29, 31, 31, 32, 32, 44, 44, 45, 45, 47, 47, 50, 50, 52, 52, 104, 104, 113, 113, 129, 129, 134, 134, 235, 235, 246, 246, 249, 249, 257, 257, 265, 265, 265, 265, 268, 268, 268, 268, 288, 288, 291, 291, 294, 294, 295, 295], "q = (1/2, 1/2, 1/2)": [32, 32, 34, 34, 35, 35, 48, 48, 50, 50, 51, 51, 55, 55, 55, 55, 115, 115, 116, 116, 117, 117, 127, 127, 242, 242, 245, 245, 251, 251, 262, 262, 263, 263, 267, 267, 269, 269, 271, 271, 288, 288, 290, 290, 292, 292, 294, 294], "q = (1/2, 1/2, 0)": [32, 32, 34, 34, 37, 37, 45, 45, 48, 48, 54, 54, 64, 64, 66, 66, 94, 94, 104, 104, 125, 125, 126, 126, 233, 233, 239, 239, 245, 245, 254, 254, 265, 265, 270, 270, 276, 276, 280, 280, 289, 289, 290, 290, 293, 293, 298, 298]}, "dispersion_cm-1": {"(ζ, 0, 0)": {"ζ = 0": [0, 0, 0, 27, 30, 37, 38, 38, 46, 48, 49, 55, 57, 58, 63, 66, 68, 107, 112, 119, 124, 127, 127, 130, 217, 222, 232, 237, 242, 255, 260, 260, 261, 264, 271, 272, 275, 276, 278, 279, 285, 288, 288, 292, 293, 299, 299, 299], "ζ = 1/4*": [16, 16, 31, 34, 35, 36, 46, 46, 47, 47, 49, 53, 59, 60, 64, 64, 68, 96, 115, 119, 122, 125, 126, 129, 219, 225, 236, 238, 243, 255, 258, 262, 266, 267, 269, 270, 273, 277, 278, 280, 283, 287, 289, 291, 293, 298, 299, 300], "ζ = 1/2": [28, 28, 29, 29, 40, 40, 46, 46, 50, 50, 61, 61, 62, 62, 66, 66, 74, 74, 117, 117, 121, 121, 126, 126, 227, 227, 233, 233, 254, 254, 261, 261, 267, 267, 271, 271, 274, 274, 278, 278, 284, 284, 290, 290, 296, 296, 300, 300]}, "(0, ζ, 0)": {"ζ = 0": [0, 0, 0, 27, 30, 37, 37, 38, 46, 49, 49, 55, 57, 58, 63, 65, 68, 107, 112, 119, 124, 127, 127, 130, 217, 221, 232, 237, 242, 255, 257, 260, 264, 265, 272, 273, 274, 276, 278, 279, 283, 285, 289, 290, 298, 299, 299, 299], "ζ = 1/4*": [16, 19, 27, 33, 37, 38, 39, 39, 46, 48, 49, 53, 55, 57, 57, 66, 67, 107, 110, 118, 125, 126, 128, 130, 220, 224, 233, 240, 242, 253, 256, 259, 260, 261, 268, 270, 274, 275, 280, 281, 284, 288, 289, 289, 296, 298, 299, 300], "ζ = 1/2": [25, 25, 27, 30, 33, 35, 36, 40, 42, 45, 50, 54, 58, 60, 65, 68, 79, 88, 113, 121, 124, 124, 129, 132, 227, 229, 232, 232, 240, 250, 254, 260, 261, 264, 266, 272, 273, 275, 276, 279, 286, 290, 290, 290, 295, 295, 300, 301]}, "(0, 0, ζ)": {"ζ = 0": [0, 0, 0, 27, 30, 37, 37, 38, 47, 48, 50, 55, 57, 58, 63, 65, 68, 107, 112, 119, 124, 127, 127, 131, 221, 222, 232, 237, 242, 255, 260, 260, 264, 265, 271, 273, 275, 276, 277, 279, 280, 288, 290, 292, 293, 299, 299, 300], "ζ = 1/4*": [16, 16, 28, 30, 32, 38, 39, 39, 44, 45, 48, 54, 54, 57, 60, 62, 63, 113, 115, 120, 125, 128, 129, 133, 224, 225, 232, 236, 243, 257, 258, 260, 261, 265, 268, 270, 275, 276, 277, 277, 283, 290, 291, 291, 291, 297, 297, 298], "ζ = 1/2": [26, 26, 26, 26, 30, 30, 38, 38, 40, 40, 45, 45, 56, 56, 62, 62, 92, 92, 123, 123, 128, 128, 132, 132, 228, 228, 231, 231, 247, 247, 260, 260, 264, 264, 265, 265, 276, 276, 278, 278, 287, 287, 292, 292, 293, 293, 294, 294]}}, "density_of_states": {"bin_width_cm-1": 20, "percent_of_modes": [0, 13, 16, 5, 2, 5, 9, 0, 0, 0, 0, 7, 9, 17, 17, 0]}, "mean_frequency_cm-1": 168, "mean_frequency_by_element_cm-1": {"Hg": 57, "Cd": 99, "S": 248}, "debye_temperature_of_the_mean_frequency_K": 323, "widest_gap_cm-1": 82, "branch_groups": [{"branches": 24, "range_cm-1": [0, 135], "kinetic_energy_percent": {"Cd": 66, "Hg": 24, "S": 10}}, {"branches": 24, "range_cm-1": [217, 301], "kinetic_energy_percent": {"S": 90}}], "zero_point_energy_meV_per_atom": 31.3, "vibrational_free_energy_meV_per_atom": {"50 K": 30, "100 K": 23, "200 K": -1, "298 K": -36, "600 K": -185, "1000 K": -442}, "vibrational_entropy_J_per_K_mol_atoms": {"50 K": 8.1, "100 K": 16.5, "200 K": 29.5, "298 K": 38.4, "600 K": 55.2, "1000 K": 67.7}, "isochoric_heat_capacity_J_per_K_mol_atoms": {"50 K": 9.4, "100 K": 15.4, "200 K": 21.4, "298 K": 23.2, "600 K": 24.5, "1000 K": 24.8}, "isochoric_specific_heat_at_298_K_J_per_g_K": 0.278, "mean_on_site_force_constant_N_per_m": {"Hg": 71, "Cd": 97, "S": 125}, "rms_displacement_along_one_axis_at_298_K_Å": {"Hg": 0.171, "Cd": 0.142, "S": 0.127}, "rms_displacement_along_one_axis_at_0_K_Å": {"Hg": 0.047, "Cd": 0.048, "S": 0.054}, "rms_displacement_by_axis_at_298_K_Å": {"Hg": {"a": 0.169, "b": 0.17, "c": 0.172}, "Cd": {"a": 0.14, "b": 0.141, "c": 0.145}, "S": {"a": 0.127, "b": 0.127, "c": 0.128}}}, "ground_state": {"method": "r²SCAN+rVV10", "program": "dft", "energy_above_hull_meV_per_atom": 13, "magnetic_order": "none"}, "notes_on_the_results": {"notes": ["For the interpolation, each force constant, apart from the dipoles' part, which is summed by Ewald's method, is shared among its pair's periodic images, with weights that fall as the seventh power of their distance, and the shares are then adjusted to meet Born and Huang's conditions of rotational invariance and zero stress. That leaves the modes at the superlattice's own wavevectors as they were calculated.", "The zone's boundary is listed only where a wave doubles the cell. The softest mode there has 60% of its kinetic energy on Hg, 28% on Cd and 12% on S, and moves the atoms mostly along a. Hg moves furthest.", "The dispersion's lines are in the reciprocal axes of the conventional cell, and run from Γ up to the wave that doubles the primitive cell. A point with * is interpolated, which is least sure for the lowest branches, and can make a real mode imaginary, or an imaginary one real. At ζ = 0 the longitudinal modes have their shift for that direction."]}, "run_times": {"this_property": ["r²SCAN+rVV10 single point (16 atoms, 64 k-points): 39 s on 4 vCPUs (AMD EPYC).", "r²SCAN+rVV10 single point, 123 runs: from 12 s (16 atoms, 64 k-points) to 41 s (32 atoms, 32 k-points) on 16 vCPUs (AMD EPYC), summing to 58 min.", "r²SCAN DFPT permittivity and Born charges with their ground state (16 atoms, 72 k-points, 336-point k-mesh for the density and further k-points of its own for the field's response): 2.8 min on 16 vCPUs (AMD EPYC).", "phonopy, phonon spectrum and thermal properties from given force constants (16 atoms): 3 s on 4 vCPUs (Intel Xeon).", "phonopy, phonon spectrum and thermal properties from given force constants (16 atoms): 8 s on 1 vCPU (Intel Xeon).", "phonopy, phonon density of states from given force constants (16 atoms): 2 s on 1 vCPU (Intel Xeon).", "phonopy, phonon dispersion from given force constants (16 atoms): 1 s on 1 vCPU (Intel Xeon).", "Together these used 16 vCPU-hours."]}}